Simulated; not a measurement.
{"formula": "TiNbFe2", "space_group": "P4/mmm", "property": "plasma frequency and Fermi velocity", "method": {"name": "r²SCAN", "program": "The DFT code and BoltzTraP2 26.3.1", "known_error": "In our tests on 28 metals, its plasma frequencies missed the measured ones by 13% in the median and were mostly too high, most of all in the magnets Fe and FeSn, at 1.7 and 2.6 times the measured."}, "notes": ["BoltzTraP2 interpolated the bands from 330 irreducible k-points. The sums over the Fermi surface are at 300 K, without spin–orbit coupling. The plasma frequency is Drude's, unscreened. All electrons are taken to have one mean free path λ, which isn't calculated. Correlations that make electrons heavier are left out.", "These are the figures of the magnetic order that is given, and can change much with that order.", "The remaining notes are on the crystal's structure and ground state.", "r²SCAN puts the magnetic metals Cr, Fe and Co too low in energy beside many of their compounds, so one that has been made can seem unstable, most of all where that element is among its competing phases.", "r²SCAN can give a metal moments that are too large, or that the real one lacks, and can choose the wrong order."], "caution": "The crystal's structure or ground state is in some doubt; see the notes after the results.", "values": {"plasma_frequency_eV": 5.28, "rms_fermi_velocity_1e5_m_per_s": 4.17, "resistivity_times_mean_free_path_1e-16_ohm_m2": 8.19, "lowest_plasma_frequency_eV": 5.23, "highest_plasma_frequency_eV": 5.38, "resistivity_times_mean_free_path_along_best_axis_1e-16_ohm_m2": 8.1, "resistivity_times_mean_free_path_along_worst_axis_1e-16_ohm_m2": 8.23, "spin_polarisation_of_current_percent": 37}, "structure": {"cell": {"a": 4.31, "c": 3.033}, "sites": [["Ti", "1a", 0, 0, 0], ["Nb", "1c", 0.5, 0.5, 0], ["Fe", "2e", 0, 0.5, 0.5]], "relaxed_in": "r²SCAN", "starting_structure": "a calculated one from the Alexandria database"}, "ground_state": {"method": "r²SCAN", "program": "dft", "energy_above_hull_meV_per_atom": 88, "magnetic_order": "ferrimagnetic"}, "notes_on_the_results": {"notes": ["The plasma frequency is 5.23 eV in the ab plane and 5.38 along c, with a root mean square of 5.28.", "The resistivity times λ is 8.23 × 10⁻¹⁶ Ω m² in the ab plane and 8.10 along c, with a harmonic mean of 8.19.", "The mean plasma frequency is 4.38 eV for the majority spin and 2.96 eV for the minority spin, which add in squares. In these sums the two spins have 0.41 and 0.46 states per eV and atom, with root-mean-square velocities of 5.02 and 3.22 × 10⁵ m/s. With one relaxation time, the current's spin polarisation is 37%, in favour of the majority spin.", "The remaining notes are on the crystal's structure and ground state.", "Another structure of this formula, one built by analogy in space group Fm-3m, lies 6 meV per atom below the crystal."]}, "run_times": {"this_property": ["r²SCAN single point with band energies, 3 runs (4 atoms, 3,744 k-points, spin-polarised): from 14 s (bands at 135 k-points) to 33 s (bands at 320 k-points) on 16 vCPUs (Intel Xeon), summing to 64 s.", "BoltzTraP2, band interpolation and Boltzmann transport, 2 runs (4 atoms): 14 s (12 bands, 135 irreducible k-points) and 15 s (14 bands, 330 irreducible k-points) on 4 vCPUs (Intel Xeon).", "Together these used 19 vCPU-minutes."]}}